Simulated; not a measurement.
{"formula": "Rb4At3Br", "space_group": "Cmmm", "property": "relaxed structure and formation energy", "method": {"name": "r²SCAN+rVV10", "program": "our DFT code", "known_error": "On compounds with a large volume per atom in our tests, it missed measured formation enthalpies by 0.06 eV per atom and volumes by 1.7% on average."}, "notes": ["A learned potential took the relaxation's first steps, and DFT finished it. No distortion of lower symmetry was looked for, except any that an order of spins or orbitals brings, so the crystal may be unstable against one.", "The values with spin–orbit coupling rest on a further run, with no atom moved. All the others leave it out. In our tests on six compounds, our DFT code and VASP differed by 0.01 eV per atom on average in the coupling's effect on the formation energy.", "The hull is built from a list of measured and predicted phases of these elements, in the same method. Most of those were relaxed by a learned potential and then loosely by DFT, which in a few left the potential's cell as it was.", "A label such as Rb1 counts that element's sites, in the structure's order.", "The formation energy is relative to bcc Rb, solid At₂ (a calculated form, as the solid has never been made) and solid Br₂.", "Our list of phases has no other structure of this formula, so none was compared.", "Nearly all the compounds of At from which the hull is built are copies of like elements' compounds, so a missing competing phase is likelier than usual.", "Spin–orbit coupling, left out unless a result names it, is strong in At. In our r²SCAN tests it raised four astatides' formation energies by 0.2 eV per At atom, lowered KAtF₄'s by as much, and narrowed the astatides' gaps by up to 0.9 eV.", "Astatine has no stable isotope, so this crystal is radioactive.", "The gap in r²SCAN+rVV10 is typically 20 to 30% too narrow, by our tests.", "With spin–orbit coupling a gap in r²SCAN+rVV10 is usually too narrow, so it needn't be nearer the real one than the gap without."], "structure": {"cell": {"a": 10.374, "b": 14.642, "c": 5.168}, "sites": [["Rb", "4g", 0.234, 0, 0], ["Rb", "4j", 0, 0.2412, 0.5], ["At", "2c", 0.5, 0, 0.5], ["At", "4e", 0.25, 0.25, 0], ["Br", "2d", 0, 0, 0.5]], "relaxed_in": "r²SCAN+rVV10", "before_relaxation": {"source": "a guess, made by putting other elements into another crystal's structure, with its cell estimated from like compounds, by learned potentials and a fit to DFT's volumes", "space_group": "Cmmm", "cell": {"a": 10.641, "b": 14.972, "c": 5.261}, "sites": [["Rb", "4g", 0.2297, 0, 0], ["Rb", "4j", 0, 0.2378, 0.5], ["At", "2c", 0.5, 0, 0.5], ["At", "4e", 0.25, 0.25, 0], ["Br", "2d", 0, 0, 0.5]]}}, "values": {"formation_energy_eV_per_atom": -1.619, "energy_above_hull_meV_per_atom": 14, "band_gap_eV": 3.53, "gap_is_direct": true, "least_direct_gap_eV": 3.53, "density_g_per_cm3": 4.45, "volume_Å3_per_atom": 49.06, "magnetic_order": "none", "formation_energy_with_spin_orbit_eV_per_atom": -1.533, "band_gap_with_spin_orbit_eV": 2.76, "least_direct_gap_with_spin_orbit_eV": 2.76, "dimensions_of_bonding": 3, "is_polar": false, "nearest_neighbours_Å": {"Rb–Br": 3.53, "Rb–At": 3.66}, "neighbours": {"Rb1": "2 Br at 3.55 Å and 4 At (2 at 3.66 and 2 at 3.78 Å) [RbBr₂At₄ octahedron, angles 86 to 94°]", "Rb2": "1 Br at 3.53 Å and 5 At (4 at 3.66 and 1 at 3.79 Å) [RbBrAt₅ octahedron]", "At1": "6 Rb (4 at 3.78 and 2 at 3.79 Å)", "At2": "6 Rb at 3.66 Å", "Br": "6 Rb (2 at 3.53 and 4 at 3.55 Å)"}, "lowest_mixture_of_other_formulas": [{"formula": "RbAt", "space_group": "Pm-3m", "share_of_atoms": 0.75, "formation_energy_eV_per_atom": -1.516, "structure_is_by_analogy": true}, {"formula": "RbBr", "space_group": "Pm-3m", "share_of_atoms": 0.25, "formation_energy_eV_per_atom": -1.985, "structure_is_from": "the Materials Project"}], "energy_above_that_mixture_meV_per_atom": 14}, "notes_on_the_results": {"notes": ["The RbBr in the mixture lies 3 meV per atom below its usual form, which is in space group Fm-3m (COD 9009737).", "The relaxed crystal is itself among the listed phases, one built by analogy with a form of Rb₄I₃Br.", "No moments survive from a start with parallel spins.", "The band gap is direct, at Γ."]}, "run_times": {"relaxation_and_ground_state": ["The learned potential PET-MAD, first guess at the structure, which DFT may not use (8 atoms): 9 s on 4 vCPUs (Intel Xeon).", "Our DFT code, r²SCAN+rVV10 single point, 2 runs (8 atoms): 26 s (16 k-points) and 72 s (32 k-points, spin-polarised) on 4 vCPUs (Intel Xeon).", "Our DFT code, r²SCAN+rVV10 relaxation (8 atoms, 32 k-points, 20 steps): 6.6 min on 4 vCPUs (Intel Xeon).", "Our DFT code, r²SCAN+rVV10 relaxation (8 atoms, 120 k-points, 2 steps): 23 s on 16 vCPUs (Intel Xeon).", "Our DFT code, r²SCAN+rVV10 single point with band energies, 2 runs (8 atoms, 32 k-points): 25 s (bands at 4 k-points) and 30 s (bands at 33 k-points) on 4 vCPUs (Intel Xeon).", "Our DFT code, r²SCAN+rVV10+SOC single point with band energies, 2 runs (8 atoms, 16 k-points): 47 s (bands at 10 k-points) and 3.3 min (with a search for the band edges over many further k-points) on 16 vCPUs (Intel Xeon).", "Together these used 1.8 vCPU-hours."]}}